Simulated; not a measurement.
{"property": "formation energy and charge levels of a defect in a 2D semiconductor or insulator", "host": "monolayer HfS₂ (1T)", "formula": "HfS2", "defect": "W on a site of Hf", "symbol": "W_Hf", "series": ["Atoms on a site of Hf, in monolayer HfS₂, with what is put in changing", "Monolayers with W on the site of a cation, with the host changing"], "method": "Plane-wave PAW DFT in our DFT code, on a free-standing monolayer that repeats only in its plane, with no symmetry and no vibrations. r²SCAN+rVV10 made 60 rough relaxations in a cell of 36 sites at one k-point, from different sites, remade bonds, random moves and net spins, and from the lowest neutral shapes among 120 relaxations in the learned potential PET-MAD and in another. r²SCAN+rVV10 relaxed the lowest few at each charge in the main cell of 108 sites at Γ, and HSE06, which has no dispersion here, relaxed the lowest few of those, and each charge's shape at the next. r²SCAN+rVV10 also tried HSE06's lowest. rev-vdW-DF2 relaxed only r²SCAN+rVV10's lowest, or failing that HSE06's. Each of these three functionals has its own lattice, which is held. Forces were brought under 0.025 eV/Å. The charges from −2 to +2 were tried. The screened hybrid is a single point on HSE06's structure. It is r²SCAN with a share of exact exchange that follows the sheet's calculated screening, from 10% at short range to 100% at long range. Spin–orbit coupling is only in the values that name it, which are single points with any moment along the normal. Each listed charge's lowest state in the main cell was tested by our DFT code's search for lower electronic states. A charged cell is corrected to a lone defect by our own form of the dielectric-slab correction (after Komsa and others, Phys. Rev. X 4, 031044), with r²SCAN+rVV10's static polarisabilities and the far atoms' potentials.", "lab_check_and_known_error": "This kind missed its lab check for levels, sites and ionisation energies, and passed it for the type of doping. The levels were measured by tunnelling in Mo and W dichalcogenides on substrates, while these sheets are free, and are themselves uncertain by 0.1 to 0.35 eV. With spin–orbit shifts added, HSE06's one-electron levels missed 21 measured depths by 0.30 eV on average (14% of the gap, against a mark of 10%), mostly by being shallower, and ordered 87% of clearly different pairs rightly. Its charge transition levels missed 12 by 0.29 eV (15%), the screened hybrid's by 0.27 (14%), and both ordered only 55% rightly. HSE06 had the measured type of doping in 24 of 26 cases, and the site, shape or spin in 10 of 14, some of them measured on thicker crystals, and two hosts' ionisation energies missed by 3% on average. Before doubtful measurements were set aside those were 25 of 29, 10 of 15 and, for three hosts, 6%. No formation energy was checked against a measurement. In r²SCAN+rVV10, and mostly in Mo and W dichalcogenides, a cell about twice as large moved formation energies and levels by 0.02 eV on average (under 1% of the mean energy or gap), though a shallow carrier's can move by 0.2. In that functional VASP repeated 49 formation energies to 0.02 eV on average (0.7% of their mean size), and 99 levels to under 0.01 eV (0.3% of the gap). In 59 cases from across this kind, a search with three times the starts found an HSE06 state that was over 0.1 eV lower (4% of a typical gap) at 10 of 195 charges, by up to 0.85 eV, though at none in a Mo or W dichalcogenide.", "definitions": "A defect counts as named while its guests stay near their sites and no other atom leaves its own by most of a bond. Other defects of the same atoms, such as swaps, weren't searched in full. Charge transition levels are thermodynamic, between the lowest shapes and spins found at each charge, and include the weakly screened energy of charging a sheet in vacuum. Of the band gaps, only the screened hybrid's and G₀W₀'s have that energy too, so a level just beyond another method's edge (a negative depth) can be inside a free sheet's gap. The screened hybrid's depths can be a few tenths of an eV too large, as its gap is mostly wider than G₀W₀'s and lacks spin–orbit coupling. A substrate or a dielectric would narrow the gap, and make donors and acceptors shallower. A carrier spreads over the cell if its mean weight on the outer half of the atoms is over 60% of that on all. A charge that is only such a carrier isn't counted, and a method that doesn't hold a charge has no value for its levels. A defect that is positive at mid-gap acts as a donor, and one that is negative as an acceptor, while a neutral one may still be a deep trap. There two charges are given where a level lies within 0.1 eV, and a neutral defect's spread carrier counts as given up. The screening length is 2π times the in-plane polarisability. One-electron levels are Kohn–Sham eigenvalues above that method's valence band, aligned by the far atoms with no charge correction. They're among the ten bands on either side of the last filled one, less those that spread over the cell. Without spin or spin–orbit coupling each holds two electrons. HSE06's solid reservoirs have r²SCAN+rVV10's cells, which are scaled to its own minimum unless they hold layers, chains or molecules. In a limit that is rich in one of the host's elements, the monolayer sets the other's, and no further compound is considered. A method in which the monolayer is unstable against its elements has no such limits. Heights count from the bent sheet, and nearest atoms are in Å from the defect's middle, with z along the normal. Moments are Hirshfeld's. A small v is a vacancy.", "notes": ["W_Hf(+1) has its W 0.02 Å from the site in r²SCAN+rVV10, from which rev-vdW-DF2 starts, against HSE06's 0.19.", "At the charge -2, HSE06 didn't hold a further electron at the defect."], "host_values": {"lattice_constants_Å": {"HSE06": [3.649], "r²SCAN+rVV10": [3.633], "rev-vdW-DF2": [3.629]}, "bonds_in_HSE06_Å": {"Hf–S": [2.55]}, "band_gap_eV": {"HSE06": 2.18, "screened hybrid": 3.05, "r²SCAN+rVV10": 1.63, "rev-vdW-DF2": 1.22, "r²SCAN+rVV10 with spin–orbit coupling": 1.56, "G₀W₀ from r²SCAN, on HSE06's structure": 3.04}, "valence_band_from_the_vacuum_eV": {"HSE06": -7.06, "screened hybrid": -7.5, "r²SCAN+rVV10": -6.71, "rev-vdW-DF2": -6.52, "r²SCAN+rVV10 with spin–orbit coupling": -6.64}, "static_screening_length_in_r²SCAN+rVV10_Å": 101.8, "carriers_trapped_by_the_perfect_sheet": {"about": "In the same cells and methods, the sheet with no defect was searched for a pair of holes or of electrons that traps itself, from joined atoms and broken bonds, and in HSE06 for a single carrier, from a few distortions. A positive depth means that they are lower trapped than in the band, and a negative one that the state is metastable. No barrier to trapping was calculated, and none of this was checked against a measurement.", "states": [{"carriers": "two holes", "structure_in_HSE06": "Of the host's atoms, these have drawn together: S–S from 3.65 to 2.09 Å. Of the host's atoms, these have drawn apart: Hf–S from 2.55 to 3.66 Å (×2). The sheet bends by 0.2 Å across the cell.", "transition": "(+2/0)", "above_the_valence_band_eV": {"HSE06": -0.27, "screened hybrid": 0.06, "r²SCAN+rVV10": -0.7}}]}, "formation_energy_eV_per_formula_unit": {"HSE06": -5.32, "r²SCAN+rVV10": -5.21, "rev-vdW-DF2": -4.72}}, "formation_energy_when_neutral_eV": {"from bcc W and hcp Hf": {"HSE06": 4.49, "r²SCAN+rVV10": 4.55, "rev-vdW-DF2": 4.23}, "on the two limits": "They are lower bounds, since a guest's own compounds with the host's elements may form first, which can raise them by several eV.", "Hf-rich, with W from bcc W": {"HSE06": 4.49, "r²SCAN+rVV10": 4.55, "rev-vdW-DF2": 4.23}, "S-rich, with W from bcc W": {"HSE06": -0.82, "r²SCAN+rVV10": -0.66, "rev-vdW-DF2": -0.49}}, "charge_with_the_Fermi_level_at_mid_gap": {"HSE06": "0", "screened hybrid": "0", "r²SCAN+rVV10": "0", "rev-vdW-DF2": "0"}, "charges_stable_within_the_gap": {"HSE06": [2, 1, 0, -1], "screened hybrid": [2, 1, 0, -1]}, "charge_transition_levels": [{"transition": "(+2/+1)", "from_the_vacuum_eV": {"HSE06": -6.83, "screened hybrid": -6.84, "r²SCAN+rVV10": -6.69, "rev-vdW-DF2": -6.54, "r²SCAN+rVV10 with spin–orbit coupling": -6.7}, "above_the_valence_band_eV": {"HSE06": 0.23, "screened hybrid": 0.66, "r²SCAN+rVV10": 0.02, "rev-vdW-DF2": -0.02, "r²SCAN+rVV10 with spin–orbit coupling": -0.05}, "below_the_conduction_band_eV": {"HSE06": 1.95, "screened hybrid": 2.4, "r²SCAN+rVV10": 1.6, "rev-vdW-DF2": 1.24, "r²SCAN+rVV10 with spin–orbit coupling": 1.62}}, {"transition": "(+1/0)", "from_the_vacuum_eV": {"HSE06": -6.28, "screened hybrid": -6.31, "r²SCAN+rVV10": -6.16, "rev-vdW-DF2": -6.08, "r²SCAN+rVV10 with spin–orbit coupling": -6.16}, "above_the_valence_band_eV": {"HSE06": 0.78, "screened hybrid": 1.19, "r²SCAN+rVV10": 0.55, "rev-vdW-DF2": 0.44, "r²SCAN+rVV10 with spin–orbit coupling": 0.49}, "below_the_conduction_band_eV": {"HSE06": 1.41, "screened hybrid": 1.87, "r²SCAN+rVV10": 1.08, "rev-vdW-DF2": 0.79, "r²SCAN+rVV10 with spin–orbit coupling": 1.08}}, {"transition": "(0/-1)", "from_the_vacuum_eV": {"HSE06": -5.62, "screened hybrid": -5.66, "r²SCAN+rVV10": -5.59, "rev-vdW-DF2": -5.61, "r²SCAN+rVV10 with spin–orbit coupling": -5.58}, "above_the_valence_band_eV": {"HSE06": 1.44, "screened hybrid": 1.84, "r²SCAN+rVV10": 1.12, "rev-vdW-DF2": 0.91, "r²SCAN+rVV10 with spin–orbit coupling": 1.07}, "below_the_conduction_band_eV": {"HSE06": 0.75, "screened hybrid": 1.22, "r²SCAN+rVV10": 0.51, "rev-vdW-DF2": 0.32, "r²SCAN+rVV10 with spin–orbit coupling": 0.5}}], "agreement_of_the_methods": "HSE06, r²SCAN+rVV10 and rev-vdW-DF2 agree on the sign of the formation energy from the elements, and span 0.32 eV, or 7% of the largest. HSE06, screened hybrid, r²SCAN+rVV10 and rev-vdW-DF2 agree on its charge at mid-gap. From the vacuum, the 4 functionals' (+2/+1) levels span 0.30 eV, or 14% of HSE06's gap. From the vacuum, the 4 functionals' (+1/0) levels span 0.23 eV, or 11% of HSE06's gap. From the vacuum, the 4 functionals' (0/-1) levels span 0.07 eV, or 3% of HSE06's gap.", "states": [{"charge": 2, "method": "HSE06", "net_spin_μB": 0, "structure": "One W lies 0.37 Å along the normal from a site of Hf, with 6 S at 2.27 (×3) and 2.54 (×3) Å and 6 Hf at 3.74 Å.", "Bader_charges_e": ["W +2.03"], "one_electron_levels_in_the_gap_eV": {"HSE06": ["1.45 (×2): empty, 45% on W, 42% on S, 13% on Hf", "1.51: empty, 43% on S, 42% on W, 14% on Hf"], "r²SCAN+rVV10 with spin–orbit coupling": ["0.75 (×4): empty", "1.03 (×2): empty"]}, "charge_correction_eV": 1.89, "nearest_atoms": ["W 0.00 0.00 -0.35", "S 0.00 -2.00 -1.42", "S 1.73 1.01 -1.42", "S -1.74 1.00 -1.42", "S -1.64 -0.95 1.34", "S 0.00 1.90 1.34", "S 1.64 -0.95 1.34", "Hf 1.80 3.24 0.13", "Hf -1.81 3.24 0.13", "Hf 3.71 -0.05 0.13", "Hf -1.90 -3.18 0.13", "Hf -3.71 -0.05 0.13", "Hf 1.90 -3.18 0.13"]}, {"charge": 1, "method": "HSE06", "net_spin_μB": 1, "structure": "One W lies 0.14 Å along the normal and 0.13 Å sideways from a site of Hf, with 6 S at 2.27, 2.45 (×4) and 2.56 Å and 6 Hf at 3.61 (×2), 3.63 (×2) and 3.74 (×2) Å.", "largest_moments_μB": ["W 0.74"], "Bader_charges_e": ["W +1.92"], "one_electron_levels_in_the_gap_eV": {"HSE06": ["0.28: up, filled, 47% on S, 44% on W, 9% on Hf", "1.54 (×2): up, empty, 44% on W, 40% on S, 16% on Hf", "1.81 (×2): down, empty, 40% on S, 38% on W, 22% on Hf", "2.04: down, empty, 40% on S, 37% on Hf, 23% on W"], "r²SCAN+rVV10 with spin–orbit coupling": ["0.35: filled", "0.77: empty", "0.89: empty", "1.03: empty", "1.17: empty", "1.38: empty"]}, "charge_correction_eV": 0.47, "nearest_atoms": ["W 0.00 0.00 0.13", "S 1.62 -0.93 1.43", "S -1.80 1.04 -1.36", "S -0.12 -1.90 -1.41", "S 1.59 1.06 -1.41", "S -0.11 2.07 1.43", "S -1.85 -0.94 1.43", "Hf 1.70 -3.17 -0.12", "Hf 3.60 0.11 -0.12", "Hf -1.94 3.20 -0.01", "Hf -3.74 0.08 -0.01", "Hf 1.70 3.21 0.00", "Hf -1.93 -3.07 0.01"]}, {"charge": 0, "method": "HSE06", "net_spin_μB": 2, "structure": "One W lies on a site of Hf, with 6 S at 2.46 (×4) and 2.51 (×2) Å and 6 Hf at 3.59 (×3), 3.60 and 3.63 (×2) Å.", "largest_moments_μB": ["W 1.40", "S 0.08", "S 0.08"], "Bader_charges_e": ["W +1.75"], "one_electron_levels_in_the_gap_eV": {"HSE06": ["0.48: up, filled, 48% on W, 42% on S, 10% on Hf", "0.52: up, filled, 45% on W, 44% on S, 10% on Hf", "1.69: up, empty, 43% on W, 38% on S, 19% on Hf", "2.05: down, empty, 40% on S, 39% on Hf, 21% on W"], "r²SCAN+rVV10 with spin–orbit coupling": ["0.49: filled", "0.58: filled", "1.00: empty", "1.38: empty", "1.51: empty"]}, "nearest_atoms": ["W 0.00 0.00 0.00", "S -0.01 -2.00 -1.40", "S 1.74 -0.99 1.41", "S 0.00 2.02 1.40", "S -1.75 1.01 -1.40", "S 1.76 1.02 -1.47", "S -1.76 -1.01 1.47", "Hf -1.81 -3.09 0.05", "Hf 3.59 0.02 -0.05", "Hf 1.80 3.11 -0.05", "Hf -3.59 0.00 0.05", "Hf 1.82 -3.14 0.00", "Hf -1.82 3.16 0.00"]}, {"charge": -1, "method": "HSE06", "net_spin_μB": 3, "structure": "One W lies on a site of Hf, with 6 S at 2.51 Å and 6 Hf at 3.55 Å.", "largest_moments_μB": ["W 1.98", "S 0.09", "S 0.09", "S 0.09", "S 0.09", "S 0.09", "S 0.08"], "Bader_charges_e": ["W +1.53"], "one_electron_levels_in_the_gap_eV": {"HSE06": ["0.79 (×3): up, filled, 48% on W, 39% on S, 13% on Hf"], "r²SCAN+rVV10 with spin–orbit coupling": ["0.66: filled", "0.74: filled", "0.79: filled"]}, "charge_correction_eV": 0.47, "nearest_atoms": ["W 0.00 0.00 0.00", "S 0.00 2.05 1.46", "S 1.77 1.03 -1.46", "S 1.77 -1.02 1.46", "S -1.78 -1.02 1.46", "S 0.00 -2.05 -1.46", "S -1.77 1.03 -1.46", "Hf 1.77 -3.07 0.00", "Hf 3.55 0.00 0.00", "Hf -1.78 -3.07 0.00", "Hf 1.78 3.08 0.00", "Hf -1.78 3.08 0.00", "Hf -3.55 0.00 0.00"]}], "run_times": ["r²SCAN+rVV10 single point in our DFT code (36 atoms): 14 s on 4 vCPUs (AMD EPYC).", "r²SCAN+rVV10 rough relaxations of the search, up to eight in turn, in our DFT code, 16 runs (36 atoms): 70 to 1,153 s each on 4 vCPUs (AMD EPYC, Intel Xeon).", "relaxations with a learned potential, and not DFT (36 atoms): 5 s on one shared H100.", "relaxations with the learned potential PET-MAD, and not DFT (36 atoms): 119 s on 16 vCPUs (AMD EPYC).", "r²SCAN+rVV10 single point in our DFT code, 6 runs (108 atoms): 43 to 134 s each on 16 vCPUs (AMD EPYC).", "r²SCAN+rVV10 relaxation in our DFT code, 8 runs (108 atoms): 108 to 284 s each on 16 vCPUs (AMD EPYC).", "HSE06 single point in our DFT code (108 atoms): 17 s on one H200.", "HSE06 relaxation in our DFT code, 9 runs (108 atoms): 18 to 56 s each on one H200.", "HSE06 search for a lower electronic state in our DFT code, 4 runs (108 atoms): 31 to 70 s each on one H200.", "r²SCAN+rVV10 search for a lower electronic state in our DFT code, 4 runs (108 atoms): 219 to 444 s each on 16 vCPUs (AMD EPYC).", "screened hybrid single point in our DFT code (108 atoms): 38 s on one H200.", "screened hybrid single point with a search for a lower electronic state in our DFT code, 4 runs (108 atoms): 47 to 136 s each on one H200.", "rev-vdW-DF2 single point in our DFT code (108 atoms): 30 s on 16 vCPUs (AMD EPYC).", "rev-vdW-DF2 relaxation with a search for a lower electronic state in our DFT code, 4 runs (108 atoms): 86 to 413 s each on 16 vCPUs (AMD EPYC).", "r²SCAN+rVV10 spin–orbit single point in our DFT code (108 atoms): 22 s on one H100.", "r²SCAN+rVV10 spin–orbit single point with a search for a lower electronic state in our DFT code, 4 runs (108 atoms): 23 to 46 s each on one H200."]}